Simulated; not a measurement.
{"series": "Permittivity and gap: rutile TiO₂ with 1 M for Ti and 1 Cl for O in 8 formula units, in the lowest arrangement found, stress-free", "what_changes": "M", "about": "These values are gathered from the members' own records, and the series may have further members that aren't given here. A pair of members is compared in the methods that have both. The methods disagree on it if two put it in opposite orders, each by more than any stated margin, and it's otherwise too close to tell if one is within that margin. Signs are counted likewise. A percentage is null where the mean size is within the margin. Agreement between methods doesn't show that they're right.", "quantities": [{"quantity": "1000 over the mean static permittivity", "methods_and_checks": ["DFT in VASP at 0 K, in small ordered cells, from structures that the learned potential PET-MAD proposed. Each functional has its own relaxations. A ferroelectric cell's permittivity is that of one frozen domain. So a dopant or strain that makes it more polar can lower it here, and yet raise it at room temperature, by bringing the Curie point nearer. No such permittivity has a check against measurements. Of the checks against measurements that bear on such cells, r²SCAN+rVV10 passed 1 and missed 3, as the members' records say. It missed the check of changes with doping and alloying. A doped cell is one arrangement in one shape of cell, either of which can decide the sign of a change. Undoped rutile TiO₂ is much too soft here. Its permittivity in r²SCAN+rVV10 is about 270 along a and 440 along c, against a measured 90 and 167 at room temperature, and 115 and 251 at 4 K (Samara and Peercy). So it probably turns polar too readily with strain or dopants. In PBEsol even the stress-free crystal distorts, by its vibration at (½, ½, ¼), which the real one doesn't."]}, {"quantity": "the permittivity between fields of ±1 MV/cm along the most polarisable axis", "methods_and_checks": ["DFT in VASP at 0 K, in small ordered cells, from structures that the learned potential PET-MAD proposed. Each functional has its own relaxations. Of the checks against measurements that bear on such cells, r²SCAN+rVV10 passed none and missed 1, as the members' records say. A doped cell is one arrangement in one shape of cell, either of which can decide the sign of a change."], "agreement": {"margin": 3.3, "all methods": {"on_each_pair's_order": {"agree": 11, "disagree": 4}}}}, {"quantity": "the gap, in eV", "methods_and_checks": ["DFT in VASP at 0 K, in small ordered cells, from structures that the learned potential PET-MAD proposed. Each functional has its own relaxations, but for the hybrids and any G₀W₀, which are on the r²SCAN+rVV10 structures. Of the checks against measurements that bear on such cells, HSE06 passed 1 and missed none, as the members' records say. A doped cell is one arrangement in one shape of cell, either of which can decide the sign of a change."], "agreement": {"margin": 0.02, "all methods": {"on_each_pair's_order": {"agree": 12, "disagree": 2, "too_close_to_tell": 1}}}}]}